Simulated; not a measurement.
{"formula": "CuIn4AlSe8", "space_group": "P-42m", "property": "band gap under pressure", "method": {"name": "r²SCAN+rVV10, from cells of slightly less and more volume with the shape and atoms relaxed, at 0 K", "program": "dft", "known_error": "In our tests of r²SCAN on nine mostly stiff crystals without moments, the gap's dE/d ln V was on average 1.0 eV from the measured one and its dE/dP 7 meV per GPa, though a soft crystal's error per GPa can be many times that."}, "notes": ["The remaining notes are on the crystal's structure and ground state.", "r²SCAN+rVV10 puts Cu's and Ag's filled d levels too high, so such a compound's gap is typically 0.6 to 1.1 eV too narrow, and can close."], "values": {"gap_slope_with_pressure_meV_per_GPa": 67.7, "gap_slope_with_log_volume_eV": -2.57, "least_direct_gap_slope_with_log_volume_eV": -2.31, "hydrostatic_bulk_modulus_GPa": 38.0}, "structure": {"cell": {"a": 5.789, "c": 11.211}, "sites": [["Cu", "1a", 0, 0, 0], ["In", "4m", 0, 0.5, 0.2447], ["Al", "1b", 0.5, 0.5, 0.5], ["Se", "4n", 0.2436, 0.2436, 0.3952], ["Se", "4n", 0.2562, 0.2562, 0.8927]], "relaxed_in": "r²SCAN+rVV10", "starting_structure": "a calculated one, made by putting other elements into a structure from the Materials Project or the Crystallography Open Database and relaxing it with the learned potential PET-OMat"}, "ground_state": {"method": "r²SCAN+rVV10", "program": "dft", "energy_above_hull_meV_per_atom": 8, "band_gap_eV": 0.65, "magnetic_order": "none"}, "notes_on_the_results": {"notes": ["With 2% less and more volume (steps of 0.02 in ln V), and the shape and atoms relaxed, the pressure changes by +0.80 and −0.72 GPa, which is a bulk modulus of 38.0 GPa. Each 1% of volume changes a by 0.34% and c by 0.33%.", "The r²SCAN+rVV10 gap changes by +48 meV when squeezed and by −55 meV when stretched, so dE/d ln V is −2.57 eV and dE/dP is 67.7 meV per GPa.", "The least direct gap changes by +46 meV when squeezed and by −46 meV when stretched, so its dE/d ln V is −2.31 eV and its dE/dP is 60.7 meV per GPa."]}, "run_times": {"this_property": ["r²SCAN+rVV10 relaxation in a fixed cell, 5 runs (14 atoms, 100 k-points): from 13 s (1 step) to 35 s (4 steps) on 16 vCPUs (AMD EPYC), summing to 2.1 min.", "r²SCAN+rVV10 single point with band energies, 3 runs (14 atoms, 64 k-points): from 17 s (bands at 47 k-points) to 19 s (bands at 46 k-points) on 16 vCPUs (AMD EPYC), summing to 55 s.", "Together these used 49 vCPU-minutes."]}}